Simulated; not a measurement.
{"formula": "AgPbMn2Cl8", "space_group": "P-1", "property": "magnetic ground state among collinear orders", "method": {"name": "r²SCAN+U+rVV10 (U = 1.7 eV on Mn)", "program": "dft", "known_error": "On oxides and halides with a U in our tests, it told rightly whether a magnet has a net moment or is an antiferromagnet in 158 of 184, missed measured ordered moments by 0.3 μB on average, and gave an order to 10 of 11 that really have none. Its competing phases and elements may have used any of our builds. Put on one zero, their energies agreed within 0.13 meV per atom in nine of ten, but about one magnetic run in fifty ended in another state."}, "notes": ["The moments are spins alone, and a site's is that within a sphere whose radius is about 0.4 of its atom's shortest bond.", "A label such as Cl1 counts that element's sites, in the structure's order.", "The values with spin–orbit coupling rest on a further run, with no atom moved and the spins started along c. All the others leave it out.", "The polarisation is averaged over about 0.1 eV."], "caution": "Some of these results are doubtful; see the notes after them.", "structure": {"cell": {"a": 6.013, "b": 6.35, "c": 7.649, "alpha": 89.84, "beta": 90.02, "gamma": 88.74}, "sites": [["Ag", "1a", 0, 0, 0], ["Pb", "1b", 0, 0, 0.5], ["Mn", "2i", 0.4996, 0.4999, 0.2397], ["Cl", "2i", 0.2608, 0.8209, 0.2297], ["Cl", "2i", 0.2635, 0.8212, 0.7686], ["Cl", "2i", 0.2782, 0.3615, 0.5], ["Cl", "2i", 0.2696, 0.3458, 0.9995]], "relaxed_in": "r²SCAN+U+rVV10 (U = 1.7 eV on Mn)", "starting_structure": "a calculated one from the Alexandria database"}, "values": {"magnetic_order": "ferromagnetic", "kind_of_order_is_decided_in_this_method": true, "net_moment_μB_per_formula_unit": 9.0, "magnetisation_T": 0.36, "site_moments_μB": {"Ag": -0.21, "Mn": 4.35, "Cl1": -0.05, "Cl2": -0.05}, "spin_polarisation_at_fermi_level_percent": 100, "whole_band_gap_of_the_insulating_spin_eV": 3.95, "with_spin_orbit": {"sizes_of_spin_moments_μB": {"Ag": 0.21, "Mn": 4.35}, "net_spin_moment_μB_per_formula_unit": 9.0}, "without_it_on_the_same_k_points": {"sizes_of_spin_moments_μB": {"Ag": 0.21, "Mn": 4.35}, "net_spin_moment_μB_per_formula_unit": 9.0}, "list_of_orders": [{"order": "parallel spins", "energy_meV_per_magnetic_atom": 0}, {"order": "spins opposed in none of the Mn–Mn pairs at 3.67 Å, all at 3.98 Å and none at 6.01 Å", "energy_meV_per_magnetic_atom": 6.1}, {"order": "spins opposed in none of the Mn–Mn pairs at 3.67 Å, none at 3.98 Å and all at 6.01 Å", "energy_meV_per_magnetic_atom": 22}, {"order": "spins opposed in none of the Mn–Mn pairs at 3.67 Å, all at 3.98 Å and all at 6.01 Å", "energy_meV_per_magnetic_atom": 31}, {"order": "spins opposed in all of the Mn–Mn pairs at 3.67 Å, none at 3.98 Å and none at 6.01 Å", "energy_meV_per_magnetic_atom": 42}]}, "ground_state": {"method": "r²SCAN+U+rVV10", "program": "dft", "energy_above_hull_meV_per_atom": 48}, "notes_on_the_results": {"notes": ["By their coarse meshes of k-points, the list's energies can be several meV off.", "The crystal's relaxation moved far from the starting structure.", "The crystal's structure is within 0.1 Å of space group P2/m.", "This is the lowest state found from 21 collinear starts. The list's distances and energies, per Mn, are from rougher runs with fewer k-points, on the structure relaxed from parallel spins. With the two compared states relaxed and with the full k-points, the best other state lies 6.3 meV per Mn higher. The list leaves out further states, from +47 up.", "The electrons with a U may settle in several states, and this is the lowest that a search found in this cell.", "The ground state's Fermi level lies about 0.3 eV below a gap of about 3.3 eV, with 1 hole between them for every 12 atoms. It is a half-metal, with its gap in the minority spin.", "The crystal comes out as a metal with its U, which suits insulators: a U favours moments, and an order of charges or orbitals that would open a gap can be missed."]}}